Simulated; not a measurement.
{"formula": "BaB2Se4", "space_group": "I4/m", "property": "Bader charges", "method": {"name": "r²SCAN, with Bader's analysis of the density", "program": "our DFT code", "known_error": "In our tests on over 100 crystals, our DFT code's and VASP's mean charges of an element differed by 0.01 e in the median, and by about 0.3 e at most, in perchlorates, where our DFT code's match a calculation with all the electrons."}, "notes": ["A Bader charge is not an oxidation state: in a salt it's usually smaller, and in an alloy it also counts how the atoms share the space.", "Our own script averages the atoms' charges, and gives any maximum of the density on a bond between two like atoms of a non-metal or metalloid to those atoms.", "The remaining notes are on the crystal's structure and ground state.", "The crystal lies 56 meV per atom above another structure of this formula, one built by analogy with a form of BaB₂S₄, in space group Cc.", "The gap in r²SCAN is typically 20 to 30% too narrow, by our tests."], "structure": {"cell": {"a": 7.888, "c": 5.415}, "sites": [["Ba", "2a", 0, 0, 0], ["B", "4d", 0, 0.5, 0.25], ["Se", "8h", 0.1647, 0.3882, 0]], "relaxed_in": "r²SCAN", "starting_structure": "a calculated one from the Alexandria database"}, "values": {"mean_charges_e": {"Ba": 1.55, "B": 0.85, "Se": -0.81}, "mean_basin_volumes_Å3": {"Ba": 29.5, "B": 6.8, "Se": 31.4}}, "ground_state": {"method": "r²SCAN", "program": "our DFT code", "energy_above_hull_meV_per_atom": 56, "magnetic_order": "none"}, "run_times": {"this_property": ["Our DFT code, r²SCAN single point with Bader charges (7 atoms, 256 k-points): 15 s on 4 vCPUs (AMD EPYC)."]}}